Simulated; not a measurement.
{"title": "Selective deposition: MoO₂Cl₂ [dichlorodioxomolybdenum] on a layer of the inhibitor SiMe₂Cl₂ [dichlorodimethylsilane] on amorphous Si₃N₄ with 4.3 NH₂ and 4.3 NH per nm²", "layer": {"each_molecule_binds_by": "SiMe₂Cl₂ + H* → SiC₂H₆Cl* + HCl", "molecules_in_the_full_cell": 3, "molecules_per_nm2": 2.6, "note": "The layer is taken as given here, whether or not it would form and last at a process's temperature."}, "notation": "A star marks what is bound to the surface, and an inhibitor's group is written as its formula in square brackets.", "series": [{"series": "Selective deposition: MoO₂Cl₂ [dichlorodioxomolybdenum] on a layer of SiMe₂Cl₂ [dichlorodimethylsilane] on each surface", "what_changes": "the surface"}, {"series": "Selective deposition: each precursor on a layer of SiMe₂Cl₂ [dichlorodimethylsilane] on amorphous Si₃N₄ with 4.3 NH₂ and 4.3 NH per nm²", "what_changes": "the precursor"}, {"series": "Selective deposition: MoO₂Cl₂ [dichlorodioxomolybdenum] on a layer of each inhibitor on amorphous Si₃N₄ with 4.3 NH₂ and 4.3 NH per nm²", "what_changes": "the inhibitor"}], "method": {"slab": "The slab was cut from a glass that learned NEP potentials quenched from the melt, and that r²SCAN+rVV10 relaxed to zero stress. Its lower part is held, and the cut bonds there are capped with H. The learned PET-MAD-S 1.6 annealed both the glass and the slab's top, and r²SCAN+rVV10 then chose among several forms. Learned potentials proposed the layer's packing. For this record DFT relaxed all but the 39 held atoms of the slab's 132 (Si₃₄C₆H₄₃N₄₆Cl₃), in a periodic cell of 10.73 by 10.87 Å at 87° (1.16 nm²) that is 27.5 Å high. Those atoms and that height are the full layer's.", "dft": "Plane-wave PAW DFT, with a cutoff of 540 eV (around which the plane waves fade out), the Γ point alone, Gaussian smearing of 0.01 eV and a dipole correction. Each gas is one molecule in a box, at the same cutoff. Structures were converged on r²SCAN+rVV10's own forces, to 0.05 eV/Å, or at worst 0.1, unless a doubt says otherwise, by our optimiser, in which a learned potential only chooses the next point. Each energy is then a single point with a search for lower electronic states, magnetic ones included. The values in HSE06-D3(BJ), optB88-vdW and rev-vdW-DF2 are such single points on r²SCAN+rVV10's structures, and not those methods' own minima or saddles.", "search": "The structures were proposed by the potential PET-MAD (PET-MAD-S 1.6, learned from r²SCAN without spin), with D3(BJ) added. For binding, the whole precursor was dropped on the layer from up to 32 starts, and the lowest were briefly annealed with the layer. A reaction's own start counts as bound too, unless the potential's way in to it has a hump that would hinder it. A lower start behind such a hump is noted, or listed as a reaction if it binds by over 1.8 eV. Each search's energies count from the lowest, in DFT, of a few forms of the layer alone, among them any lower one that it had itself made. These reactions were searched, unless a note says otherwise: up to three sorts with the face itself, at the roomiest places that the layer leaves, and the likeliest of a few sorts of attack on the inhibitor. For each, the precursor was lowered into the layer from up to 32 starts, held with its bonds half made, and annealed. The lowest structures were climbed to saddles, or scanned along those bonds. Where the top was low, the precursor was also drawn back out by stages, to look for a higher point on its way in. DFT then converged the best path's top and its products, but didn't follow the path between them. A saddle has a negative curvature in DFT along the reacting bonds, and may have soft unstable motions besides. Where none was reached, the top is a structure that springs held, without the springs' energy, which can lie above or below the true saddle. Where the way in has a top too, the values are for the one whose free energy at 500 K is estimated to be higher, and each rate takes whichever is higher by its own method and temperature. A second learned potential also annealed some of the best structures, and its structure is used where DFT found that clearly lower. A lower pose or path, or another reaction altogether, may exist.", "states": "All of these are r²SCAN+rVV10's, unless a key names another method. An atom's number is its place in the cell, and a bonded neighbour is any atom within about 1.3 times the sum of the covalent radii, which at a saddle can be a mere contact. Energies count from the surface before the step, with any arriving gas far away. A slab's gap and edges are those of the whole thin slab at its k-points, surface states and underside included, so they aren't the material's own. The dipole is the whole cell's, and is positive where its positive end is on top. The room above a site is the mean distance to the inhibitors' nearest heavy atom from points 1.5, 3 and 4.5 Å above it, each counted up to 6 Å. Positions are those of the precursor and the atoms that hold it, with the vacuum along +z.", "rates": "Rates are by transition-state theory, from each named method's energies on r²SCAN+rVV10's structures, with a value for each temperature. The spread is the range of the methods' logarithms. rev-vdW-DF2 and optB88-vdW are close kin, so their agreement shows little. Gases are ideal, with their translation, rigid rotation, symmetry number and spin. Calculated vibrations are r²SCAN+rVV10's harmonic ones, of the whole molecule and of the surface's light atoms that it engages. A small imaginary one counts as real, and any under 50 cm⁻¹ is raised to that. Estimated vibrations come from a rule of ours, which turns a gas's rigid motions into soft vibrations and is fitted to calculated ones, so their prefactors are only typical ones. On 919 calculated states, most of them outside that fit, it misses the free energy's thermal part by 12% on average (about 13-fold in a rate at 280 °C), and by far more with bulky ligands, so it's shifted to match a like calculated state where there is one. Every site is taken to cover 0.2 nm², to match the calculated one, to ignore its neighbours and to trap each molecule that strikes it while it's empty. Desorption follows from that by detailed balance. “At once” marks a constant over kT/h, about 10¹³ s⁻¹, where this theory fails and no spread is given. A reaction's rate is how fast an unreacted site is converted for good, if that were its only reaction. A product can fall back until its by-product leaves, or until a further step uses it up, which is assumed to take a second. Only the time that a site spends unreacted is counted, so a rate can exceed that step's. The rate includes the wait for a molecule, so it can't exceed the collisions, and methods that all reach that limit may still differ on the barrier. Tunnelling, other conformers and a weakly bound molecule's free gliding are left out, so the spread isn't the whole error. These are single steps on an ideal face, and not rates of growth."}, "known_errors": ["This method's transition states missed our check against measurements: r²SCAN+rVV10 put 18 of 19, mostly of small molecules on silicon and metals, lower against the gas than experiments do, and was off by 0.38 eV on average (76% of their mean size, or 3.7 decades in a rate at 250 °C), and rev-vdW-DF2 by 0.30 eV (59%). A second check judged r²SCAN+rVV10's mean errors by pass marks that we fixed beforehand. Its measurements are mostly of small molecules, and its desorptions mostly of weakly bound ones, near 200 K. The 55 free-energy barriers to desorption from metals were 22% off, mostly too high, which passes, but is no better than guessing one value for all (rev-vdW-DF2 was 30% off, mostly too low, and misses). Without Au and Ag r²SCAN+rVV10's error is 32%, which would miss. The 31 on bare oxides and graphite were 18% off, which passes (rev-vdW-DF2 was 29% off, and misses). The 20 prefactors of desorption were 1.5 decades off, mostly too high, which only just passes, but is no better than guessing one value for all. The 16 free-energy barriers to a first reaction on metals were 26% off, mostly too low, which misses (rev-vdW-DF2 was 26% off, mostly too low, and misses). The 14 free-energy barriers to a layer's decomposition on metals were 51% off, mostly too high, which misses, and is no better than guessing one value for all (rev-vdW-DF2 was 50% off, and misses). The worst was four times too high, in a perfect layer that left its fragments no free site, and 3 more layers gave no value. The 10 chances that a precursor reacts at a collision were 4.2 decades off, too high in 8, which misses, and is no better than guessing one value for all (rev-vdW-DF2 was 4.0 decades off, too high in 8, and misses). About half of those references are our estimates from the dose that saturates a face, whereas the calculation is for its best site. The 12 chances that H₂ or CH₄ reacts at a collision with a metal were 1.6 decades off, too high in 12, which passes (rev-vdW-DF2 was 1.0 decades off, too high in 10, and passes). The 43 full layers' densities were 27% off, which misses. On metals the outcome was right for 42 of 43 molecules that react on heating, and 18 of 27 that leave whole, which misses. Another 5 of its slowest cases hadn't ended. No rate was checked for a precursor of Mo, Ru or Hf, on a native oxide, or for any precursor on a layer.", "The layer is one packing in a small periodic cell, on an ideal slab, and a missing molecule repeats in every cell. A real layer has a range of gaps, and boundaries and dirt, and can spread aside to make room. A co-reactant can also change it, as by hydrolysing a silane's remaining ligands. So these numbers don't say whether a real film grows. No barrier in a layer has been checked against a measurement.", "Forty cases on layers were searched again, from another seed and with twice the effort. In r²SCAN+rVV10, 76 bound states moved by 0.06 eV on average (5% of the binding), and three were lower by 0.2 to 0.9 eV. 126 reactions' tops moved by 0.15 eV (13% of their mean distance from the gas's level): 12 were lower by 0.2 to 1.3 eV, and 14 higher by 0.2 to 1.0. So the fastest rate at 250 °C moved over a hundredfold on 17 of 75 faces. Both searches share their potentials and their rules for sites, and can miss the same path.", "Outside the rates, energies are electronic ones, extrapolated to no smearing, with no zero-point, thermal or entropy terms and no spin–orbit coupling. They hold for this slab and coverage, and the slab's size wasn't varied for this case.", "These are calculated steps on ideal slabs, and no forecast of whether or where a film grows, even where the methods agree. A rule that we built on such steps called 22 of 50 published cases of selective deposition rightly (44%), where always saying “no selectivity” gets 25.", "The Si₃N₄ slab isn't in its lowest form. The values here count from the slab as it was prepared, unless they say otherwise."], "doubts": ["This is one patch of 1.2 nm² of one glass, whose sites differ from each other and from other patches'. Its top has tetrahedra that share an edge, which may be unusually reactive."], "on_the_full_layer": {"the_layer_alone": {"room_above_the_roomiest_site_Å": 3.9, "gap_eV": {"r²SCAN+rVV10": 4.01, "HSE06-D3(BJ)": 4.88}, "band_edges_from_the_vacuum_eV": {"r²SCAN+rVV10": {"highest_filled": -5.22, "lowest_empty": -1.21}, "HSE06-D3(BJ)": {"highest_filled": -5.86, "lowest_empty": -0.98}}, "dipole_e_Å": 0.01}, "binding": {"value": {"quantity": "adsorption energy of the whole precursor, which is negative where it binds", "eV": {"r²SCAN+rVV10": -0.82, "HSE06-D3(BJ)": -0.98, "optB88-vdW": -0.77, "rev-vdW-DF2": -0.55}, "agreement": "The slab's 4 methods with dispersion agree on the sign, and span 0.43 eV, or 52% of r²SCAN+rVV10's value."}, "held_by": "bonding of its Mo to the face's N and hydrogen bonding of its Cl to the face's H", "shortest_distances_Å": {"its Cl to the face's H": 2.48, "its Mo to the face's N": 2.24}, "height_of_its_Mo_above_the_undisturbed_layer's_highest_heavy_atom_Å": -0.7, "bader_charge_of_the_bound_molecule_e": -0.24}, "reactions": [{"sort": "exchange of its Cl with the face's N–H", "equation": "N–H* + MoO₂Cl₂ → N–MoO₂Cl* + HCl", "outcome": "DFT converged a saddle, which in the learned potential leads from the whole precursor to the products. On the way in between the inhibitors, the potential found no hump that lay above both its own top of the reaction and a level 1.1 eV under the gas.", "values": [{"quantity": "energy of the saddle, from the layer and the gas apart", "eV": {"r²SCAN+rVV10": 0.45, "HSE06-D3(BJ)": 0.32, "optB88-vdW": 0.48, "rev-vdW-DF2": 0.67}, "agreement": "The slab's 4 methods with dispersion agree on the sign, and span 0.35 eV, or 78% of r²SCAN+rVV10's value."}, {"quantity": "barrier, from the bound precursor to the saddle", "eV": {"r²SCAN+rVV10": 1.27, "HSE06-D3(BJ)": 1.3, "optB88-vdW": 1.25, "rev-vdW-DF2": 1.22}, "agreement": "The slab's 4 methods with dispersion span 0.08 eV, or 6% of r²SCAN+rVV10's value."}, {"quantity": "reaction energy with all the products on the surface, from the layer and the gas apart", "eV": {"r²SCAN+rVV10": 0.08, "HSE06-D3(BJ)": -0.1, "optB88-vdW": 0.04, "rev-vdW-DF2": 0.26}, "agreement": "The slab's 4 methods with dispersion disagree on the sign, and span 0.36 eV, about a value near zero."}, {"quantity": "reaction energy with its last product in the gas, from the layer and the gas apart", "eV": {"r²SCAN+rVV10": 0.33, "HSE06-D3(BJ)": 0.12, "optB88-vdW": 0.3, "rev-vdW-DF2": 0.43}, "agreement": "The slab's 4 methods with dispersion agree on the sign, and span 0.31 eV, or 94% of r²SCAN+rVV10's value."}], "states": [{"state": "the reaction's top", "energy_eV": 0.45, "lengths_Å": {"Mo133–N100": 2.03, "N100–H101": 1.66, "Mo133–Cl137": 2.93, "H101–Cl137": 1.37}, "height_of_its_Mo_above_the_undisturbed_layer's_highest_heavy_atom_Å": -1.0, "bonded_neighbours_Å": {"N100": "H102 1.03, Si71 1.74, Mo133 2.03", "H101": "Cl137 1.37", "Mo133": "O134 1.68, O135 1.69, N100 2.03, N95 2.59, Cl136 2.33, Cl137 2.93", "Cl137": "H101 1.37, Mo133 2.93"}, "bader_charges_e": {"N100": -1.67, "H101": 0.39, "Mo133": 2.53, "Cl137": -0.44}, "gap_eV": {"r²SCAN+rVV10": 2.26, "HSE06-D3(BJ)": 3.3}, "dipole_e_Å": -0.57}, {"state": "the products on the surface", "energy_eV": 0.08, "lengths_Å": {"Mo133–N100": 1.95, "N100–H101": 3.54, "Mo133–Cl137": 3.45, "H101–Cl137": 1.3}, "height_of_its_Mo_above_the_undisturbed_layer's_highest_heavy_atom_Å": -1.0, "bonded_neighbours_Å": {"N100": "H102 1.02, Si71 1.73, Mo133 1.95", "H101": "Cl137 1.30", "Mo133": "O134 1.68, O135 1.70, N100 1.95, Cl136 2.32", "Cl137": "H101 1.30"}, "bader_charges_e": {"N100": -1.65, "H101": 0.34, "Mo133": 2.53, "Cl137": -0.36}, "gap_eV": {"r²SCAN+rVV10": 2.49, "HSE06-D3(BJ)": 3.53}, "dipole_e_Å": -0.57}, {"state": "the surface without what leaves", "energy_eV": 0.33, "lengths_Å": {"Mo133–N100": 1.92}, "height_of_its_Mo_above_the_undisturbed_layer's_highest_heavy_atom_Å": -0.8, "bonded_neighbours_Å": {"N100": "H102 1.03, Si71 1.73, Mo133 1.92", "Mo133": "O134 1.68, O135 1.70, N100 1.92, Cl136 2.30"}, "bader_charges_e": {"N100": -1.63, "Mo133": 2.52}, "gap_eV": {"r²SCAN+rVV10": 2.49, "HSE06-D3(BJ)": 3.52}, "dipole_e_Å": -0.51}], "positions_Å": {"the reaction's top": "Si71 1.25 1.44 13.21; N95 1.44 4.80 14.04; N100 0.95 1.92 14.86; H101 -0.23 2.54 15.84; H102 0.83 1.06 15.42; Mo133 2.17 3.16 15.90; O134 2.50 2.10 17.16; O135 3.59 3.23 14.99; Cl136 2.25 5.19 17.05; Cl137 -0.56 3.26 16.95"}}, {"sort": "an attack across the Si–N bond that anchors the inhibitor", "equation": "N–[C₂H₆ClSi]* + MoO₂Cl₂ → N–MoOCl₂(O[C₂H₆ClSi])*", "outcome": "DFT converged a saddle. On the way in between the inhibitors, the potential found no hump that lay above both its own top of the reaction and a level 1.1 eV under the gas.", "doubts": ["Some of these results are doubtful; see the notes after them."], "values": [{"quantity": "energy of the saddle, from the layer and the gas apart", "eV": {"r²SCAN+rVV10": 1.44, "HSE06-D3(BJ)": 1.52, "optB88-vdW": 1.45, "rev-vdW-DF2": 1.6}, "agreement": "The slab's 4 methods with dispersion agree on the sign, and span 0.16 eV, or 11% of r²SCAN+rVV10's value."}, {"quantity": "barrier, from the bound precursor to the saddle", "eV": {"r²SCAN+rVV10": 2.26, "HSE06-D3(BJ)": 2.5, "optB88-vdW": 2.22, "rev-vdW-DF2": 2.15}, "agreement": "The slab's 4 methods with dispersion span 0.35 eV, or 15% of r²SCAN+rVV10's value."}, {"quantity": "reaction energy with all the products on the surface, from the layer and the gas apart", "eV": {"r²SCAN+rVV10": -0.65, "HSE06-D3(BJ)": -0.69, "optB88-vdW": -0.68, "rev-vdW-DF2": -0.44}, "agreement": "The slab's 4 methods with dispersion agree on the sign, and span 0.25 eV, or 38% of r²SCAN+rVV10's value."}], "states": [{"state": "the reaction's top", "energy_eV": 1.44, "lengths_Å": {"Si103–O134": 1.73, "Mo133–N72": 2.17, "Si103–N72": 2.17}, "height_of_its_Mo_above_the_undisturbed_layer's_highest_heavy_atom_Å": -1.8, "bonded_neighbours_Å": {"N72": "Si59 1.82, Si69 1.83, Si103 2.17, Mo133 2.17", "Si103": "O134 1.73, C108 1.86, C104 1.89, N72 2.17, Cl112 2.20", "Mo133": "O135 1.69, O134 1.82, N72 2.17, N95 2.23, Cl137 2.37, Cl136 2.39", "O134": "Si103 1.73, Mo133 1.82"}, "bader_charges_e": {"N72": -2.1, "Si103": 2.98, "Mo133": 2.56, "O134": -1.22}, "gap_eV": {"r²SCAN+rVV10": 0.89, "HSE06-D3(BJ)": 1.74}, "dipole_e_Å": -0.46}, {"state": "the products on the surface", "energy_eV": -0.65, "lengths_Å": {"Si103–O134": 1.63, "Mo133–N72": 1.91, "Si103–N72": 3.77}, "height_of_its_Mo_above_the_undisturbed_layer's_highest_heavy_atom_Å": -1.7, "bonded_neighbours_Å": {"N72": "Si69 1.80, Si59 1.80, Mo133 1.91", "Si103": "O134 1.63, C108 1.84, C104 1.84, Cl112 2.10", "Mo133": "O135 1.68, O134 1.87, N72 1.91, N95 2.56, Cl136 2.41, Cl137 2.46", "O134": "Si103 1.63, Mo133 1.87"}, "bader_charges_e": {"N72": -1.83, "Si103": 3.06, "Mo133": 2.57, "O134": -1.37}, "gap_eV": {"r²SCAN+rVV10": 1.4, "HSE06-D3(BJ)": 2.28}, "dipole_e_Å": -0.09}], "notes_on_the_results": {"doubts": ["Its saddle wasn't followed down to the reactants and the products."]}}], "rates": {"celsius": [250, 400, 550], "gas_pressure_Pa": 10, "log10_collisions_with_a_site_per_second": [4.2, 4.2, 4.1], "the_whole_molecule": {"vibrations": "estimated", "entropy_of_adsorption_J_per_mol_K_at_400_C_and_1_bar": -208, "desorption": {"log10_prefactor_per_second_at_400_C": 18.8, "arrhenius_activation_energy_eV_at_400_C": {"r²SCAN+rVV10": 0.8, "HSE06-D3(BJ)": 0.96}, "log10_rate_constant_per_second": {"r²SCAN+rVV10": [11.1, 12.8, "at once"], "rev-vdW-DF2": ["at once", "at once", "at once"], "optB88-vdW": [11.5, "at once", "at once"], "HSE06-D3(BJ)": [9.5, 11.6, 12.9]}}, "log10_share_of_sites_taken_if_it_did_not_react": {"r²SCAN+rVV10": [-6.8, -8.6, -9.8], "rev-vdW-DF2": [-9.4, -10.6, -11.4], "optB88-vdW": [-7.3, -9.0, -10.1], "HSE06-D3(BJ)": [-5.3, -7.4, -8.8], "spread": [4.1, 3.2, 2.6]}}, "reactions": [{"equation": "N–H* + MoO₂Cl₂ → N–MoO₂Cl* + HCl", "vibrations": "calculated and estimated", "over_its_transition_state_from_the_bound_molecule": {"log10_prefactor_per_second_at_400_C": 13.2, "arrhenius_activation_energy_eV_at_400_C": {"r²SCAN+rVV10": 1.27, "rev-vdW-DF2": 1.23, "optB88-vdW": 1.26, "HSE06-D3(BJ)": 1.3}, "log10_rate_constant_per_second": {"r²SCAN+rVV10": [1.0, 3.7, 5.4], "rev-vdW-DF2": [1.4, 4.0, 5.7], "optB88-vdW": [1.1, 3.8, 5.5], "HSE06-D3(BJ)": [0.7, 3.5, 5.3], "spread": [0.7, 0.5, 0.4]}}, "log10_reverse_rate_constant_per_second": {"r²SCAN+rVV10": [9.2, 10.1, 10.6], "rev-vdW-DF2": [8.8, 9.7, 10.4], "optB88-vdW": [8.5, 9.6, 10.2], "HSE06-D3(BJ)": [8.7, 9.7, 10.4], "spread": [0.7, 0.5, 0.4]}, "desorption_of_its_by_product": "at once", "log10_chance_that_a_colliding_molecule_reacts_before_it_leaves": {"r²SCAN+rVV10": [-10.1, -9.1, -8.4], "rev-vdW-DF2": [-12.2, -10.8, -9.8], "optB88-vdW": [-10.4, -9.4, -8.6], "HSE06-D3(BJ)": [-8.8, -8.1, -7.6], "spread": [3.4, 2.7, 2.2]}, "log10_rate_per_site_per_second_if_it_were_the_only_reaction": {"r²SCAN+rVV10": [-5.9, -4.9, -4.3], "rev-vdW-DF2": [-8.0, -6.6, -5.7], "optB88-vdW": [-6.2, -5.2, -4.5], "HSE06-D3(BJ)": [-4.6, -4.0, -3.5], "spread": [3.4, 2.6, 2.2]}}, {"equation": "N–[C₂H₆ClSi]* + MoO₂Cl₂ → N–MoOCl₂(O[C₂H₆ClSi])*, where the inhibitor's group is in square brackets", "vibrations": "estimated", "over_its_transition_state_from_the_bound_molecule": {"log10_prefactor_per_second_at_400_C": 13.2, "log10_rate_constant_per_second": {"r²SCAN+rVV10": [-9.1, -4.1, -1.0], "rev-vdW-DF2": [-8.0, -3.3, -0.3], "optB88-vdW": [-8.7, -3.8, -0.7], "HSE06-D3(BJ)": [-11.4, -5.9, -2.4], "spread": [3.4, 2.6, 2.1]}}, "log10_rate_per_site_per_second_if_it_were_the_only_reaction": {"r²SCAN+rVV10": [-15.9, -12.8, -11.0], "rev-vdW-DF2": [-17.4, -13.9, -12.2], "optB88-vdW": [-16.0, -12.9, -11.0], "HSE06-D3(BJ)": [-16.7, -13.4, -11.3], "spread": [1.5, 1.1, 1.2]}}]}}, "on_the_layer_with_one_molecule_missing": {"the_layer_alone": {"room_above_the_roomiest_site_Å": 4.4, "gap_eV": {"r²SCAN+rVV10": 3.98, "HSE06-D3(BJ)": 4.74}, "band_edges_from_the_vacuum_eV": {"r²SCAN+rVV10": {"highest_filled": -5.02, "lowest_empty": -1.04}, "HSE06-D3(BJ)": {"highest_filled": -5.65, "lowest_empty": -0.91}}, "dipole_e_Å": 0.15}, "binding": {"value": {"quantity": "adsorption energy of the whole precursor, which is negative where it binds", "eV": {"r²SCAN+rVV10": -1.28, "HSE06-D3(BJ)": -1.48, "optB88-vdW": -1.26, "rev-vdW-DF2": -1.06}, "agreement": "The slab's 4 methods with dispersion agree on the sign, and span 0.42 eV, or 33% of r²SCAN+rVV10's value."}, "held_by": "bonding of its Mo to the face's N, hydrogen bonding of its Cl to the face's H and hydrogen bonding of its O to the face's H", "shortest_distances_Å": {"its O to the face's H": 2.05, "its Cl to the face's H": 2.4, "its Mo to the face's N": 2.25}, "height_of_its_Mo_above_the_undisturbed_layer's_highest_heavy_atom_Å": -0.6, "bader_charge_of_the_bound_molecule_e": -0.25}, "reactions": [{"sort": "exchange of its Cl with the face's N–H", "equation": "N–H* + MoO₂Cl₂ → N–MoO₂Cl* + HCl"}, {"sort": "an attack across the Si–N bond that anchors the inhibitor", "equation": "N–[C₂H₆ClSi]* + MoO₂Cl₂ → N–MoOCl₂(O[C₂H₆ClSi])*", "outcome": "DFT converged a saddle, which in the learned potential leads from the whole precursor to the products. On the way in between the inhibitors, the potential found no hump that lay above both its own top of the reaction and a level 1.1 eV under the gas.", "values": [{"quantity": "energy of the saddle, from the layer and the gas apart", "eV": {"r²SCAN+rVV10": 1.28, "HSE06-D3(BJ)": 1.36, "optB88-vdW": 1.29, "rev-vdW-DF2": 1.43}, "agreement": "The slab's 4 methods with dispersion agree on the sign, and span 0.15 eV, or 12% of r²SCAN+rVV10's value."}, {"quantity": "barrier, from the bound precursor to the saddle", "eV": {"r²SCAN+rVV10": 2.56, "HSE06-D3(BJ)": 2.84, "optB88-vdW": 2.55, "rev-vdW-DF2": 2.49}, "agreement": "The slab's 4 methods with dispersion span 0.35 eV, or 14% of r²SCAN+rVV10's value."}, {"quantity": "reaction energy with all the products on the surface, from the layer and the gas apart", "eV": {"r²SCAN+rVV10": -0.78, "HSE06-D3(BJ)": -0.87, "optB88-vdW": -0.81, "rev-vdW-DF2": -0.61}, "agreement": "The slab's 4 methods with dispersion agree on the sign, and span 0.26 eV, or 33% of r²SCAN+rVV10's value."}], "states": [{"state": "the reaction's top", "energy_eV": 1.28, "lengths_Å": {"Si104–O125": 1.71, "Mo124–N72": 2.13, "Si104–N72": 2.33}, "height_of_its_Mo_above_the_undisturbed_layer's_highest_heavy_atom_Å": -1.8, "bonded_neighbours_Å": {"N72": "Si69 1.80, Si59 1.84, Si104 2.33, Mo124 2.13", "Si104": "O125 1.71, C109 1.86, C105 1.86, Cl113 2.26, N72 2.33", "Mo124": "O126 1.69, O125 1.83, N72 2.13, N96 2.22, Cl127 2.39, Cl128 2.43", "O125": "Si104 1.71, Mo124 1.83"}, "bader_charges_e": {"N72": -2.06, "Si104": 2.94, "Mo124": 2.55, "O125": -1.25}, "gap_eV": {"r²SCAN+rVV10": 1.02, "HSE06-D3(BJ)": 1.87}, "dipole_e_Å": -0.65}, {"state": "the products on the surface", "energy_eV": -0.78, "lengths_Å": {"Si104–O125": 1.64, "Mo124–N72": 1.85, "Si104–N72": 4.59}, "height_of_its_Mo_above_the_undisturbed_layer's_highest_heavy_atom_Å": -1.0, "bonded_neighbours_Å": {"N72": "Si69 1.81, Si59 1.83, Mo124 1.85", "Si104": "O125 1.64, C109 1.84, C105 1.84, Cl113 2.09", "Mo124": "O126 1.69, O125 1.86, N72 1.85, Cl128 2.34, Cl127 2.46", "O125": "Si104 1.64, Mo124 1.86"}, "bader_charges_e": {"N72": -1.8, "Si104": 3.06, "Mo124": 2.54, "O125": -1.36}, "gap_eV": {"r²SCAN+rVV10": 1.63, "HSE06-D3(BJ)": 2.52}, "dipole_e_Å": -0.01}]}], "rates": {"celsius": [250, 400, 550], "gas_pressure_Pa": 10, "log10_collisions_with_a_site_per_second": [4.2, 4.2, 4.1], "the_whole_molecule": {"vibrations": "estimated", "entropy_of_adsorption_J_per_mol_K_at_400_C_and_1_bar": -179, "desorption": {"log10_prefactor_per_second_at_400_C": 17.3, "arrhenius_activation_energy_eV_at_400_C": {"r²SCAN+rVV10": 1.13, "rev-vdW-DF2": 0.91, "optB88-vdW": 1.12, "HSE06-D3(BJ)": 1.33}, "log10_rate_constant_per_second": {"r²SCAN+rVV10": [6.3, 8.8, 10.3], "rev-vdW-DF2": [8.5, 10.4, 11.7], "optB88-vdW": [6.5, 8.9, 10.4], "HSE06-D3(BJ)": [4.4, 7.3, 9.1], "spread": [4.1, 3.1, 2.6]}}, "log10_share_of_sites_taken_if_it_did_not_react": {"r²SCAN+rVV10": [-2.1, -4.6, -6.2], "rev-vdW-DF2": [-4.2, -6.3, -7.6], "optB88-vdW": [-2.3, -4.8, -6.3], "HSE06-D3(BJ)": [-0.4, -3.2, -5.0], "spread": [3.8, 3.1, 2.6]}}, "reactions": [{"equation": "N–H* + MoO₂Cl₂ → N–MoO₂Cl* + HCl"}, {"equation": "N–[C₂H₆ClSi]* + MoO₂Cl₂ → N–MoOCl₂(O[C₂H₆ClSi])*, where the inhibitor's group is in square brackets", "vibrations": "estimated", "over_its_transition_state_from_the_bound_molecule": {"log10_prefactor_per_second_at_400_C": 13.2, "log10_rate_constant_per_second": {"r²SCAN+rVV10": [-12.0, -6.4, -2.8], "rev-vdW-DF2": [-11.3, -5.8, -2.4], "optB88-vdW": [-11.9, -6.3, -2.8], "HSE06-D3(BJ)": [-14.7, -8.5, -4.5], "spread": [3.4, 2.7, 2.1]}}, "log10_rate_per_site_per_second_if_it_were_the_only_reaction": {"r²SCAN+rVV10": [-14.1, -11.0, -9.5], "rev-vdW-DF2": [-15.5, -12.1, -10.5], "optB88-vdW": [-14.2, -11.1, -9.4], "HSE06-D3(BJ)": [-15.1, -11.6, -9.6], "spread": [1.4, 1.1, 1.1]}}]}}, "run_times": ["annealing of the layer with the learned potential PET-MAD and D3(BJ), 2 runs (123 to 132 atoms): 451 to 490 s each on 16 vCPUs (AMD EPYC).", "search for the precursor's poses on the layer with the learned potential PET-MAD and D3(BJ), 2 runs (128 to 137 atoms): 528 to 802 s each on 16 vCPUs (AMD EPYC, Intel Xeon).", "search for the precursor's reaction in the layer with the learned potential PET-MAD and D3(BJ), 4 runs (128 to 137 atoms): 1,594 to 2,590 s each on 16 vCPUs (AMD EPYC, Intel Xeon).", "r²SCAN+rVV10 relaxation of a molecule in the DFT code, with the learned potential PET-MAD choosing the steps, 2 runs (2 to 5 atoms): 15 to 22 s each on 8 vCPUs (AMD EPYC).", "r²SCAN+rVV10 single point of a molecule in the DFT code, with a search for lower electronic states, 2 runs (2 to 5 atoms): 16 to 33 s each on 8 vCPUs (AMD EPYC).", "r²SCAN+rVV10 relaxation, with the learned potential PET-MAD choosing the steps, 16 runs (123 to 137 atoms): 27 to 160 s each on 16 vCPUs (AMD EPYC, Intel Xeon).", "anneals by molecular dynamics, and relaxations with a learned potential, and not DFT, 7 runs (128 to 137 atoms): 133 to 181 s each on one shared H100.", "r²SCAN+rVV10 single point, with a search for lower electronic states, 13 runs (123 to 137 atoms): 38 to 286 s each on 16 vCPUs (AMD EPYC, Intel Xeon).", "r²SCAN+rVV10 search for a saddle in the DFT code, with the learned potential PET-MAD choosing the steps, 3 runs (128 to 137 atoms): 147 to 273 s each on 16 vCPUs (Intel Xeon).", "rev-vdW-DF2 single point, with a search for lower electronic states, 2 runs (123 to 132 atoms): 38 to 65 s each on 16 vCPUs (AMD EPYC, Intel Xeon).", "optB88-vdW single point, with a search for lower electronic states, 2 runs (123 to 132 atoms): 51 to 122 s each on 16 vCPUs (AMD EPYC, Intel Xeon).", "HSE06-D3(BJ) single point, with a search for lower electronic states, 2 runs (123 to 132 atoms): 258 to 389 s each on 16 vCPUs (Intel Xeon).", "rev-vdW-DF2 single point of a molecule in the DFT code, with a search for lower electronic states, 2 runs (2 to 5 atoms): 15 to 16 s each on 8 vCPUs (AMD EPYC).", "optB88-vdW single point of a molecule in the DFT code, with a search for lower electronic states, 2 runs (2 to 5 atoms): 11 to 15 s each on 8 vCPUs (AMD EPYC).", "HSE06-D3(BJ) single point of a molecule in the DFT code, with a search for lower electronic states, 2 runs (2 to 5 atoms): 14 to 23 s each on 8 vCPUs (AMD EPYC).", "rev-vdW-DF2 single points on 6 structures in the DFT code, with a search for lower electronic states (137 atoms): 1,521 s on 16 vCPUs (Intel Xeon).", "optB88-vdW single points on 6 structures in the DFT code, with a search for lower electronic states (137 atoms): 592 s on 16 vCPUs (Intel Xeon).", "HSE06-D3(BJ) single points on 6 structures in the DFT code, with a search for lower electronic states (137 atoms): 1,710 s on 16 vCPUs (Intel Xeon).", "r²SCAN+rVV10 force constants by finite differences in the DFT code, 2 runs (132 to 137 atoms): 696 to 1,344 s each on 16 vCPUs (Intel Xeon).", "r²SCAN+rVV10 force constants by finite differences in the DFT code (5 atoms): 143 s on 8 vCPUs (AMD EPYC).", "r²SCAN+rVV10 held relaxation, with the learned potential PET-MAD choosing the steps, 2 runs (128 atoms): 50 to 190 s each on 16 vCPUs (AMD EPYC, Intel Xeon).", "rev-vdW-DF2 single points on 5 structures in the DFT code, with a search for lower electronic states (128 atoms): 418 s on 16 vCPUs (Intel Xeon).", "optB88-vdW single points on 5 structures in the DFT code, with a search for lower electronic states (128 atoms): 542 s on 16 vCPUs (Intel Xeon).", "HSE06-D3(BJ) single points on 5 structures in the DFT code, with a search for lower electronic states (128 atoms): 1,118 s on 16 vCPUs (Intel Xeon)."]}